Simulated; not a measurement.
{"formula": "Mg2Pt2Zn", "space_group": "Immm", "property": "plasma frequency and Fermi velocity", "method": {"name": "r²SCAN", "program": "The DFT code and BoltzTraP2 26.3.1", "known_error": "In our tests on 28 metals, its plasma frequencies missed the measured ones by 13% in the median and were mostly too high, most of all in the magnets Fe and FeSn, at 1.7 and 2.6 times the measured."}, "notes": ["BoltzTraP2 interpolated the bands from 407 irreducible k-points. The sums over the Fermi surface are at 300 K, without spin–orbit coupling. The plasma frequency is Drude's, unscreened. All electrons are taken to have one mean free path λ, which isn't calculated. Correlations that make electrons heavier are left out."], "structure": {"cell": {"a": 4.037, "b": 5.607, "c": 7.518}, "sites": [["Mg", "4i", 0, 0, 0.3036], ["Pt", "4g", 0, 0.2652, 0], ["Zn", "2b", 0, 0.5, 0.5]], "relaxed_in": "r²SCAN", "starting_structure": "a calculated one from the Alexandria database"}, "values": {"plasma_frequency_eV": 6.47, "rms_fermi_velocity_1e5_m_per_s": 9.75, "resistivity_times_mean_free_path_1e-16_ohm_m2": 12.2, "lowest_plasma_frequency_eV": 5.24, "highest_plasma_frequency_eV": 7.81, "resistivity_times_mean_free_path_along_best_axis_1e-16_ohm_m2": 8.62, "resistivity_times_mean_free_path_along_worst_axis_1e-16_ohm_m2": 17.3}, "ground_state": {"method": "r²SCAN", "program": "dft", "energy_above_hull_meV_per_atom": 0, "magnetic_order": "none"}, "notes_on_the_results": {"notes": ["The plasma frequency is 7.81 eV along a, 6.11 along c and 5.24 along b, with a root mean square of 6.47. On their own k-mesh, these sums have 0.29 states per eV and atom at the Fermi level.", "The resistivity times λ is 8.62 × 10⁻¹⁶ Ω m² along a, 14.0 along c and 17.3 along b, with a harmonic mean of 12.2."]}, "run_times": {"this_property": ["r²SCAN single point with band energies, 3 runs (5 atoms, 576 k-points): from 17 s (bands at 152 k-points) to 25 s (bands at 407 k-points) on 4 vCPUs (AMD EPYC), summing to 62 s.", "BoltzTraP2, band interpolation and Boltzmann transport, 2 runs (5 atoms, 4 bands): 9 s (152 irreducible k-points) and 10 s (407 irreducible k-points) on 4 vCPUs (Intel Xeon).", "Together these used 5.4 vCPU-minutes."]}}